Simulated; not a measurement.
{"formula": "ErPdSb", "space_group": "F-43m", "property": "the elastic constants, and the bulk, shear and Young's moduli, in HSE06", "method": {"name": "small strains in HSE06, starting from the crystal as relaxed in HSE06", "program": "dft", "run_in": "HSE06", "as_run": ["The DFT code strained the relaxed crystal in HSE06. Its stresses are corrected for a coarse k-mesh by runs of r²SCAN."], "in_general": "The crystal is relaxed in HSE06, with D3 dispersion if its ground state is in HSE06+D3 or has layers, chains or molecules, and strained slightly along each independent direction, in its magnetic order. Each cell's atoms are relaxed on a coarse k-mesh, and r²SCAN's change of stress on a fine one corrects for that, except in magnetic, correlated or nearly gapless insulators. The moduli are Hill's means at 0 K. The DFT code relaxes the crystal and each strained cell's atoms, and gives the stresses. Our own scripts combine them and fit the constants.", "caveats": ["Those differ slightly, which adds to the error of any difference between the runs, and can by itself fail a check.", "Our PAW files hold the 4f electrons of Er in the core, as those of a trivalent ion, so its 4f moments and levels are left out unless a method treats that shell by name."]}, "notes": ["The DFT code strained the relaxed crystal in HSE06. Its stresses are corrected for a coarse k-mesh by runs of r²SCAN."], "structure": {"cell": {"a": 6.512}, "sites": [["Er", "4a", 0, 0, 0], ["Pd", "4c", 0.25, 0.25, 0.25], ["Sb", "4b", 0.5, 0.5, 0.5]], "relaxed_in": "HSE06", "starting_structure": "a calculated one from the Materials Project"}, "values": {"bulk_modulus_in_HSE06_in_GPa": 99, "shear_modulus_in_HSE06_in_GPa": 51, "Young's_modulus_in_HSE06_in_GPa": 130}, "notes_on_the_results": {"notes": ["Elastic constants in GPa (atoms relaxed under strains of about 1%): C₁₁ = 157, C₁₂ = 69.7, C₄₄ = 56.0.", "A polycrystal, by Hill's mean: bulk modulus 98.8 GPa, shear modulus 50.7 GPa, Young's modulus 130 GPa, Poisson's ratio 0.28.", "Held at the hybrid's lattice and not its own, and with its atoms relaxed, r²SCAN gives a bulk modulus of 101 GPa and a shear modulus of 50.2 GPa."]}, "run_times": {"this_calculation": ["r²SCAN relaxation in a fixed cell for the elastic constants (3 atoms, 16×16×16 k-mesh, 1 step): 30 s on 4 vCPUs (Intel Xeon).", "r²SCAN relaxation in a fixed cell for the elastic constants, 2 runs (3 atoms, 16×16×16 k-mesh): 43 s (4 steps) and 60 s (3 steps) on 16 vCPUs.", "HSE06 relaxation in a fixed cell for the elastic constants, 2 runs (3 atoms, 5×5×5 k-mesh, 2 steps): 20 to 21 s each on 16 vCPUs (AMD EPYC).", "r²SCAN single point for the elastic constants, 2 runs (3 atoms, 5×5×5 k-mesh): 6 s each on 4 vCPUs (Intel Xeon).", "r²SCAN single point for the elastic constants, 2 runs (3 atoms, 16×16×16 k-mesh): 86 s each on 4 vCPUs (Intel Xeon).", "Together these used 53 vCPU-minutes."]}}